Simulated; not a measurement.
{"formula": "Mg3PdAg", "space_group": "Cmcm", "property": "optical response and colour of a metal", "method": {"name": "r²SCAN", "program": "dft", "known_error": "In our tests on 21 metals, its reflectance near 633 nm missed the measured one by 4 percentage points in the median, but by 19 to 28 in copper, TiN and AuAl₂, and in an earlier test by 38 in VN."}, "notes": ["The spectrum is that of independent particles, without local fields or spin–orbit coupling. The free electrons' damping isn't calculated, but taken as 0.1 eV. The transitions between bands are smeared by 0.1 eV, and their lifetimes, which would smooth peaks and dips, are left out.", "A reflectance is a flat surface's at normal incidence, and the colour is that of its mirror reflection in daylight. They and ε are means over polarisations. The film is free-standing and has that mean ε, and the sunlight is AM1.5G. The sphere is far smaller than the wavelength, and a value for a range is a mean over photon energy. The dip is the lowest clear local minimum from 390 to 750 nm, and its place is only rough.", "r²SCAN puts the filled d bands of Ag too high, so any transitions from them begin too low, in a true metal by some tenths of an eV.", "The lowest plasmon is taken as the first energy at which ε₁ rises through zero with an ε₂ under 2, or under 5 if that zero is sharp. The strongest peak of energy loss can lie far higher. Over 8 eV ε₁ often grazes zero, so the plasmon can be many eV wide, and another zero could have counted. Its energy hasn't been tested against measurement."], "structure": {"cell": {"a": 4.624, "b": 16.687, "c": 4.626}, "sites": [["Mg", "4c", 0, 0.0619, 0.25], ["Mg", "4c", 0, 0.2495, 0.25], ["Mg", "4c", 0, 0.4359, 0.25], ["Pd", "4c", 0, 0.8479, 0.25], ["Ag", "4c", 0, 0.6557, 0.25]], "relaxed_in": "r²SCAN", "starting_structure": "a calculated one from the Alexandria database"}, "values": {"unscreened_plasma_energy_of_free_electrons_eV": 7.34, "least_unscreened_plasma_energy_over_polarisations_eV": 7.12, "polarisation_of_plasmon_and_onset": "none, as they are those of the mean ε", "lowest_plasmon_eV": 8.29, "interband_onset_eV": null, "reflectance_percent": {"450 nm": 65, "550 nm": 65, "633 nm": 66, "650 nm": 69}, "permittivity_at_633_nm": {"ε1": -9.3, "ε2": 10}, "dip_in_reflectance": {"wavelength_nm": 580, "reflectance_percent": 63}, "interband_ε2": {"0.5 eV": 75, "0.75 eV": 22, "1 eV": 8.4, "1.25 eV": 4.6, "1.5 eV": 5.0, "2 eV": 10, "3 eV": 7.3, "5 eV": 2.4}, "plasmonic_quality_−ε1/ε2_at_633_nm": 0.91, "colour_CIELAB": {"L*": 85, "a*": -1, "b*": 0, "C*": 1}, "sunlight_absorbed_by_an_opaque_piece_percent": 21, "daylight_through_a_10_nm_film_percent": 32, "width_of_hyperbolic_range_eV": 0.0, "absorption_of_a_small_sphere_in_water_um2_per_um3": {"400 to 700 nm": 23, "700 to 1350 nm": 2.6}, "mean_interband_ε2_from_800_to_2500_nm": 16}, "ground_state": {"method": "r²SCAN", "program": "dft", "energy_above_hull_meV_per_atom": 19, "magnetic_order": "none"}, "notes_on_the_results": {"notes": ["The free electrons' plasma energy is 7.34 eV (7.5 along a, 7.1 along b and 7.4 along c). With the transitions between bands, the lowest plasmon lies at 8.29 eV, where the mean ε₁ rises through zero and ε₂, with the free electrons' part, is 1.5.", "Up to 8 eV, the mean ε₂ of the transitions between bands has a local peak of 12 at 2.2 eV. It is already over 1 at 0.3 eV, the lowest energy that is looked at, so no onset is given. A clear window, in which it stays under 1 just above the plasmon, is looked for only where the plasmon lies under 5 eV.", "Between 0.5 and 5 eV, a small sphere of it in water absorbs with its most prominent peak at 4.80 eV, where its cross-section for each volume is 191 μm² per μm³ and ε is −3.3 + 2.2i for the polarisation that absorbs most. The sphere's plasmon needs ε₁ near −3.5 and a small ε₂."]}, "run_times": {"this_property": ["r²SCAN single point with independent-particle optics (10 atoms, 336 k-points, 168-point k-mesh for the optics, 133 bands, k·p interpolation between the k-points): 98 s on 4 vCPUs (AMD EPYC)."]}}